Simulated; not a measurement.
{"formula": "Y4Ag2InAl", "space_group": "R-3m", "property": "Bader charges", "method": {"name": "r²SCAN, with Bader's analysis of the density", "program": "our DFT code", "known_error": "In our tests on over 100 crystals, our DFT code's and VASP's mean charges of an element differed by 0.01 e in the median, and by about 0.3 e at most, in perchlorates, where our DFT code's match a calculation with all the electrons."}, "notes": ["A Bader charge is not an oxidation state: in a salt it's usually smaller, and in an alloy it also counts how the atoms share the space.", "Our own script averages the atoms' charges, and gives any maximum of the density on a bond between two like atoms of a non-metal or metalloid to those atoms.", "Electrons between the atoms, as in an electride, count as an atom's unless the density has a maximum there."], "values": {"mean_charges_e": {"Y": 1.54, "Ag": -1.37, "In": -1.75, "Al": -1.67}, "mean_basin_volumes_Å3": {"Y": 17.6, "Ag": 29.7, "In": 35.8, "Al": 32.5}}, "structure": {"cell": {"a": 5.192, "c": 25.463}, "sites": [["Y", "6c", 0, 0, 0.1268], ["Y", "6c", 0, 0, 0.377], ["Ag", "6c", 0, 0, 0.2488], ["In", "3a", 0, 0, 0], ["Al", "3b", 0, 0, 0.5]], "relaxed_in": "r²SCAN", "starting_structure": "a calculated one from the Alexandria database"}, "ground_state": {"method": "r²SCAN", "program": "our DFT code", "energy_above_hull_meV_per_atom": 13, "magnetic_order": "none"}, "run_times": {"this_property": ["Our DFT code, r²SCAN single point with Bader charges (8 atoms, 500 k-points): 17 s on 4 vCPUs (AMD EPYC)."]}}